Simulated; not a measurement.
{"formula": "Ti2VO6", "space_group": "Pnnm", "property": "orbital make-up of the electronic states", "method": {"name": "r²SCAN+U (U = 1.4 eV on Ti and 1 eV on V), with Löwdin's projections of the states", "program": "our DFT code", "known_error": "In our tests on eleven compounds of Cr to Ni, VASP's U, which acts on other orbitals than our DFT code's, gave the d states 1 to 9 points more of the valence edge, in one made the lowest empty state another band's, and moved the d states' centre up by up to 0.4 eV and the anion's p down by up to 0.6 in the five where those were compared, while another choice of orbitals often changes a share by 10 to 60% of itself."}, "notes": ["Our DFT code projects the states on free atoms' orbitals, made orthogonal by Löwdin's method, and our own script averages over energy, so counts and shares are approximate.", "A shell's centre is the mean energy of the middle 80% of its filled states, over all its element's atoms, and its marks are the means around their 10% and 90% points. Its count includes its share of the bonds, so a formally empty shell has one too.", "What a shell has below the lowest energy that is counted, as in the 2s bands of N, O and F, is left out, so its count can be short.", "Energies are from the valence-band top, and states are counted down to −12 eV. A shell may have gaps between its marks, so its centre is a mean and needn't be a level. Weight in a distant band can pull a mark far out, and the centre too.", "The U lowers the filled states of the shell that it acts on and raises the empty ones, so these figures depend on its size.", "The shares of the highest filled and the lowest empty state are means over any states that are degenerate with them. Those within 0.3 eV can differ, since a flatter band nearby can outweigh that state.", "The rest of the states lies in shells that aren't named, such as most elements' outer s, or in no orbital, as between the atoms. Most metals' empty p shells aren't projected on, so their neighbours' counts and shares take in part of that weight.", "The remaining notes are on the crystal's structure and ground state.", "r²SCAN+U can choose the wrong magnetic order, or give one to a crystal that really has none.", "A U can give moments to a compound with one d electron that really has none, as it does the metal SrVO₃, and VO₂, whose ions really pair."], "caution": "The crystal's structure or ground state is in some doubt; see the notes after the results.", "structure": {"cell": {"a": 4.665, "b": 4.969, "c": 8.412}, "sites": [["Ti", "4e", 0, 0, 0.1932], ["V", "2c", 0, 0.5, 0], ["O", "4g", 0.1867, 0.18, 0], ["O", "8h", 0.2337, 0.6668, 0.1712]], "relaxed_in": "r²SCAN+U (U = 1.4 eV on Ti and 1 eV on V)", "starting_structure": "a calculated one from the Alexandria database"}, "values": {"filled_shells": {"Ti 3d": {"electrons_per_atom": 1.9, "centre_eV": -4.49, "lower_mark_eV": -5.8, "upper_mark_eV": -2.3}, "V 3d": {"electrons_per_atom": 2.9, "centre_eV": -3.69, "lower_mark_eV": -5.9, "upper_mark_eV": -0.1}, "O 2p": {"electrons_per_atom": 4.9, "centre_eV": -3.74, "lower_mark_eV": -5.7, "upper_mark_eV": -1.9}}, "shares_within_0.3_eV_of_the_valence_band_top_percent": {"V 3d": 63, "O 2p": 28, "Ti 3d": 7, "the rest": 1}, "shares_within_0.3_eV_of_the_conduction_band_bottom_percent": {"V 3d": 70, "O 2p": 15, "Ti 3d": 13, "the rest": 2}, "shares_of_the_highest_filled_state_percent": {"V 3d": 62, "O 2p": 33, "Ti 3d": 4, "the rest": 2}, "shares_of_the_lowest_empty_state_percent": {"V 3d": 70, "Ti 3d": 22, "O 2p": 7, "the rest": 2}}, "ground_state": {"method": "r²SCAN+U", "program": "our DFT code", "energy_above_hull_meV_per_atom": 48, "magnetic_order": "antiferromagnetic"}, "notes_on_the_results": {"notes": ["The remaining notes are on the crystal's structure and ground state.", "Another structure of this formula, one from Alexandria in space group P4_2/mnm, lies 29 meV per atom below the crystal.", "The electrons with a U may settle in several states, and this is the lowest that a search found in this cell."]}, "run_times": {"this_property": ["Our DFT code, r²SCAN+U single point with density of states (18 atoms, 90 k-points, 924-point k-mesh for the density of states, spin-polarised): 61 s on 16 vCPUs (AMD EPYC)."]}}